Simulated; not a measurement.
{"formula": "Y5Pb3", "space_group": "P6_3/mcm", "property": "relaxed structure and ground state", "method": {"name": "r²SCAN", "program": "VASP 6.6.1", "in_general": "The crystal is relaxed with density functional theory in VASP, a plane-wave PAW code, using r²SCAN, a meta-GGA functional, with spin. DFT starts from a learned potential's guess (PET-MAD or PET-OMat) where that lies near the starting structure, and from the starting structure too where the guess goes far. A few collinear magnetic orders are tried wherever a moment survives, and the relaxation keeps the starting symmetry unless such an order lowers it. All this is at 0 K, for perfectly ordered crystals, without zero-point energy, spin–orbit coupling, a Hubbard U or long-range dispersion forces. VASP gives the energies, forces and stresses, and our own optimiser moves the atoms and the cell, with the stress corrected for the finite cutoff."}, "structure": {"cell": {"a": 9.032, "c": 6.662}, "sites": [["Y", "4d", "1/3", "2/3", 0], ["Y", "6g", 0.2394, 0, 0.25], ["Pb", "6g", 0.6065, 0, 0.25]], "relaxed_in": "r²SCAN", "starting_structure": "a calculated one from the Materials Project", "before_relaxation": {"space_group": "P6_3/mcm", "cell": {"a": 9.034, "c": 6.658}, "sites": [["Y", "4d", "1/3", "2/3", 0], ["Y", "6g", 0.2389, 0, 0.25], ["Pb", "6g", 0.6065, 0, 0.25]]}}, "values": {"volume_Å3_per_atom": 29.42, "density_g_per_cm3": 7.52, "formation_energy_eV_per_atom": -0.746, "cohesive_energy_eV_per_atom": 4.38, "band_gap_eV": 0.0, "magnetic_order": "ferromagnetic", "net_spin_moment_μB_per_formula_unit": 0.42, "largest_atomic_spin_moment_μB": 0.06}, "notes_on_the_results": {"notes": ["Relaxed Y₅Pb₃: space group P6_3/mcm, 16 atoms in the primitive cell, 29.42 Å³ per atom, 7.52 g/cm³", "Neighbours: Y1 has 6 Pb at 3.24 Å and 8 Y (2 at 3.33 and 6 at 3.89 Å). Y2 has 5 Pb (2 at 3.10, 1 at 3.32 and 2 at 3.61 Å) and 10 Y (2 at 3.75, 4 at 3.89 and 4 at 3.97 Å). Pb has 9 Y at 3.10 to 3.61 Å. The shortest Pb–Pb distance is 3.85 Å.", "Formation energy: −0.746 eV per atom, from hcp Y (space group P6_3/mmc, ferromagnetic in r²SCAN, unlike the real metal; the moments lower it by about 40 meV per atom) and fcc Pb (space group Fm-3m).", "Cohesive energy: 4.38 eV per atom, from free atoms. The elements' own are Y 4.13, Pb 2.81. These all leave out spin–orbit coupling, which usually lowers a free atom's energy more than a bound one's, and so would probably lower the crystal's cohesive energy by up to about 0.56 eV per atom.", "Magnetism: undecided, since no order with opposed spins was tried. The results here are for parallel spins, which make it ferromagnetic, with a net moment of 0.42 μB per formula unit (μ₀M = 0.021 T). The moments within atomic spheres, whose radii are about 0.4 of each atom's shortest bond and so grow with it, are Y1 0.06, Y2 0.04 μB. DFT often gives a metal weak moments that the real one lacks, so these may not be real.", "This is the lowest state found from two collinear starts. On the structure relaxed from parallel spins, rougher runs with fewer k-points give the states these energies in meV per Y: parallel, 0; no moments, +1.7. With the full k-points, and relaxed only where that promised a gain, the best other state lies 0.6 meV per Y higher.", "Band gap (r²SCAN): none, so it is a metal. The density of states at the Fermi level, averaged over about 0.1 eV, is 0.50 per eV per atom. Its spin polarisation is 5%, in favour of the majority spin."]}, "run_times": {"this_calculation": ["VASP, r²SCAN single point, 3 runs (16 atoms, light settings): from 5.2 min (12 k-points, spin-polarised) to 16 min (80 k-points, spin-polarised) on 4 vCPUs (AMD EPYC), summing to 27 min.", "VASP, r²SCAN single point, 2 runs (16 atoms, 150 k-points): 6.6 min and 15 min (spin-polarised) on 16 vCPUs (Intel Xeon).", "The learned potential PET-OMat, finite-difference Hessian to precondition DFT's relaxation (16 atoms): 12 s on 4 vCPUs (AMD EPYC).", "VASP, r²SCAN relaxation (16 atoms, 80 k-points, spin-polarised, 3 steps): 25 min on 16 vCPUs (Intel Xeon).", "VASP, r²SCAN single point with band energies (16 atoms, 150 k-points, bands at 35 k-points, spin-polarised): 23 min on 16 vCPUs (Intel Xeon).", "Together these used 20 vCPU-hours."]}}